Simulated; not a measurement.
{"formula": "Li3GaSiO5", "space_group": "Pna2_1", "property": "orbital make-up of the electronic states", "method": {"name": "r²SCAN, with Löwdin's projections of the states", "program": "our DFT code", "known_error": "In our tests on 61 crystals, our DFT code and VASP agreed within 0.05 eV on a centre and 1 point on a share nine times in ten, but another choice of orbitals often changes a share by 10 to 60% of itself, and typically moves a centre by 0.1 eV, or by 0.3 for an early metal's d and 0.7 for a metal's p."}, "notes": ["Our DFT code projects the states on free atoms' orbitals, made orthogonal by Löwdin's method, and our own script averages over energy, so counts and shares are approximate.", "A shell's centre is the mean energy of the middle 80% of its filled states, over all its element's atoms, and its marks are the means around their 10% and 90% points. Its count includes its share of the bonds, so a formally empty shell has one too.", "What a shell has below the lowest energy that is counted, as in the 2s bands of N, O and F, is left out, so its count can be short.", "Energies are from the valence-band top, and states are counted down to −12 eV, or −17 for Ga 4s. A shell may have gaps between its marks, so its centre is a mean and needn't be a level. Weight in a distant band can pull a mark far out, and the centre too.", "The shares of the highest filled and the lowest empty state are means over any states that are degenerate with them. Those within 0.3 eV can differ, since a flatter band nearby can outweigh that state.", "The remaining notes are on the crystal's structure and ground state.", "The gap in r²SCAN is typically 20 to 30% too narrow, by our tests."], "caution": "Some of these results are doubtful; see the notes after them.", "values": {"filled_shells": {"Ga 4s": {"electrons_per_atom": 0.5, "centre_eV": -5.83, "lower_mark_eV": -6.6, "upper_mark_eV": -3.5}, "Ga 4p": {"electrons_per_atom": 0.8, "centre_eV": -3.68, "lower_mark_eV": -5.5, "upper_mark_eV": -2.0}, "Si 3p": {"electrons_per_atom": 0.9, "centre_eV": -3.51, "lower_mark_eV": -5.3, "upper_mark_eV": -1.6}, "O 2p": {"electrons_per_atom": 5.2, "centre_eV": -2.13, "lower_mark_eV": -4.9, "upper_mark_eV": -0.4}}, "shares_within_0.3_eV_of_the_valence_band_top_percent": {"O 2p": 97, "the rest": 2}, "shares_within_0.3_eV_of_the_conduction_band_bottom_percent": {"Ga 4s": 24, "O 2p": 13, "Ga 4p": 1, "the rest": 61}, "shares_of_the_highest_filled_state_percent": {"O 2p": 98, "the rest": 2}, "shares_of_the_lowest_empty_state_percent": {"Ga 4s": 23, "O 2p": 10, "the rest": 66}}, "structure": {"cell": {"a": 5.376, "b": 15.544, "c": 4.846}, "sites": [["Li", "4a", 0.1647, 0.0053, 0], ["Li", "4a", 0.167, 0.593, 0.0032], ["Li", "4a", 0.1776, 0.1952, 0.0035], ["Ga", "4a", 0.1684, 0.8009, 0.0049], ["Si", "4a", 0.1665, 0.4024, 0.9997], ["O", "4a", 0.119, 0.6015, 0.4017], ["O", "4a", 0.1597, 0.2034, 0.4076], ["O", "4a", 0.1821, 0.3949, 0.3427], ["O", "4a", 0.1838, 0.9859, 0.3994], ["O", "4a", 0.1867, 0.8132, 0.3876]], "relaxed_in": "r²SCAN", "starting_structure": "a calculated one from the Materials Project"}, "ground_state": {"method": "r²SCAN", "program": "our DFT code", "energy_above_hull_meV_per_atom": 0, "magnetic_order": "none"}, "notes_on_the_results": {"notes": ["The rest of the states lies in shells that aren't named, such as most elements' outer s, or in no orbital, as between the atoms. At the conduction-band bottom it is so large that the named shells are a poor description. Most metals' empty p shells aren't projected on, so their neighbours' counts and shares take in part of that weight."]}, "run_times": {"this_property": ["Our DFT code, r²SCAN single point with density of states (40 atoms, 75 k-points, 528-point k-mesh for the density of states): 2.1 min on 16 vCPUs (AMD EPYC)."]}}